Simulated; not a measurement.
{"formula": "CrMn", "space_group": "Pm-3m", "property": "Bader charges", "method": {"name": "r²SCAN, with Bader's analysis of the density", "program": "our DFT code", "known_error": "In our tests on over 100 crystals, our DFT code's and VASP's mean charges of an element differed by 0.01 e in the median, and by about 0.3 e at most, in perchlorates, where our DFT code's match a calculation with all the electrons."}, "notes": ["A Bader charge is not an oxidation state: in a salt it's usually smaller, and in an alloy it also counts how the atoms share the space.", "Our own script averages the atoms' charges, and gives any maximum of the density on a bond between two like atoms of a non-metal or metalloid to those atoms.", "Electrons between the atoms, as in an electride, count as an atom's unless the density has a maximum there.", "The remaining notes are on the crystal's structure and ground state.", "r²SCAN puts the magnetic metals Cr, Fe and Co too low in energy beside many of their compounds, so one that has been made can seem unstable, most of all where that element is among its competing phases.", "r²SCAN can give a metal moments that are too large, or that the real one lacks, and can choose the wrong order.", "r²SCAN's large moments on Cr or Mn made several metals' volumes over 5% too large in our tests."], "values": {"mean_charges_e": {"Cr": 0.15, "Mn": -0.15}, "mean_basin_volumes_Å3": {"Cr": 13.7, "Mn": 14.5}}, "structure": {"cell": {"a": 3.044}, "sites": [["Cr", "1a", 0, 0, 0], ["Mn", "1b", 0.5, 0.5, 0.5]], "relaxed_in": "r²SCAN", "starting_structure": "a calculated one from the Open Quantum Materials Database"}, "ground_state": {"method": "r²SCAN", "program": "our DFT code", "energy_above_hull_meV_per_atom": 23, "magnetic_order": "ferrimagnetic"}, "run_times": {"this_property": ["Our DFT code, r²SCAN single point with Bader charges (2 atoms, 8,788 k-points, spin-polarised): 18 s on 4 vCPUs (AMD EPYC)."]}}